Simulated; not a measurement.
{"subject": "4H-SiC with Mg on 1.56% of the C sites (7.6×10²⁰ cm⁻³)", "series": ["Dopants on 1.56% of the C sites of 4H-SiC (7.6×10²⁰ cm⁻³)", "Mg on C in 4H-SiC"], "host": {"name": "4H-SiC", "space_group": "P6_3mc", "conventional_vectors_ang": {"a": [1.539, -2.665, 0.0], "b": [-3.078, 0.0, 0.0], "c": [0.0, 0.0, -10.077]}, "about": "Its lattice was relaxed beforehand in our DFT code, with r²SCAN.", "conduction_edge_at": "M", "valence_edge_at": "Γ"}, "cell": {"about": "One neutral dopant in a periodic cell with the undoped lattice, so the dopants form an ordered array, all of them substitutional, with no pairs, clusters or compensating defects. It doesn't show whether so much can be dissolved, or how much of it would be active in a real sample. In particular, one neutral dopant can't form a negative DX centre by taking another's electron.", "formula": "Si64C63Mg", "nearest_dopants_apart_ang": 10.1, "vectors_ang": [[0.0, 0.0, 10.077], [12.311, 0.0, 0.0], [-6.156, 10.662, 0.0]]}, "structure": {"method": "r²SCAN in VASP 6.6.1 (our patched build), on a k-mesh of 3×3×3, through Γ, with our own optimiser. PBEsol first relaxed 12 starts with no symmetry in a cell of 72 atoms: the dopant on each of the 2 distinct sites, and on the best one or two, with its neighbours moved out or in, with a bond broken in either of two ways, and shaken. r²SCAN then relaxed the lowest few there, each with the symmetry that it nearly had, and the best once more with no symmetry and a bond stretched. The lowest, and up to three others that might be lower at this concentration, were then relaxed in this cell. A form with less symmetry is taken only if it's lower by about 0.03 eV. In r²SCAN, a dopant whose valence differs from the replaced atom's began with a moment, and unless one is given lost it, or was lower without it. A hybrid's own relaxation, which wasn't run, might trap a carrier that this leaves free.", "site": "C 2b, beside 4 Si (hexagonal)", "point_group": "m", "keeps_the_site's_symmetry": false, "dopant's_move_ang": 0.71, "bonds_ang": ["Si 2.236", "Si 2.386", "Si 2.436", "Si 2.436"], "moment_bohr_magnetons": 2.0, "the_replaced_atom's_bonds_ang": ["Si 1.883", "Si 1.883", "Si 1.883", "Si 1.895"], "atoms_near_the_dopant_ang": ["Mg 0.000 0.000 0.000", "Si -1.777 1.026 0.889", "Si 0.660 -0.381 -2.261", "Si 2.294 0.598 0.562", "Si 0.629 -2.285 0.562", "C -0.905 2.327 -0.139", "C -2.468 -0.380 -0.139", "C -0.913 0.527 2.458", "C -0.942 0.544 -2.686", "C 2.173 2.347 -0.122", "C -0.946 -3.055 -0.122", "Si -0.931 2.313 -2.027", "Si -2.469 -0.351 -2.027", "Si 0.619 3.206 0.512", "Si -2.467 -2.139 0.512", "C 2.175 0.548 2.437", "C 0.613 -2.158 2.437", "Si 0.619 1.433 3.031", "Si -0.932 -1.252 3.031", "C 2.201 0.553 -2.698", "C 0.622 -2.182 -2.698", "C 2.176 -3.043 -0.128", "C 3.723 -0.363 -0.128", "Si 2.157 2.316 -2.017", "Si -0.927 -3.026 -2.017", "Si 2.155 -1.244 3.027", "C 0.602 3.205 2.397", "C -2.475 -2.124 2.397", "Si -4.046 0.574 0.540", "Si -2.520 3.217 0.540", "C 0.612 3.199 -2.641", "C -2.464 -2.130 -2.641"], "other_forms": [{"energy_over_it_eV": 0.03, "site": "C 2a, beside 4 Si (quasi-cubic)", "point_group": "1", "keeps_the_site's_symmetry": false, "dopant's_move_ang": 1.14, "bonds_ang": ["C 2.116", "C 2.293", "Si 2.300", "Si 2.308", "C 2.363", "Si 2.379", "Si 2.671", "Si 2.694", "Si 2.800"]}], "notes": ["Another site or form lies close, and the other methods might prefer it."]}, "lattice_strain": {"method": "r²SCAN in VASP 6.6.1 (our patched build): the doped cell's stress, less the undoped cell's and corrected for the plane waves' cutoff and the forces left on its atoms, over the host's stiffness. This is the strain that would free the cell, to first order, averaged over the dopant's orientations. It includes the free carriers' own effect. The bands below are at the undoped lattice, and the gap's further change is the undoped host's under this strain, in r²SCAN.", "known_error": "Against measured lattices, for 17 dopants in Si, Ge, diamond, GaAs, GaSb and two oxides, the median error in the strain over the dopants' density was 0.25 Å³, or 9%, with every sign right, which passed our check. In those oxides, Nb's in SrTiO₃ was 1% too large, and Sn's in In₂O₃ 37% too small. It has no layered host.", "mean_linear_strain_percent": 0.386, "by_axis_percent": {"across c": 0.368, "along c": 0.422}, "linear_strain_over_the_dopants'_density_ang3": 5.11, "gap's_further_change_eV": -0.009}, "bands": {"method": "Each method is a self-consistent run in VASP 6.6.1 (our patched build) on the structure above, with a Gaussian smearing of 0.08 eV and no spin–orbit coupling. Our own script unfolds its orbitals by projecting them on the host's Bloch states. A doped cell's band edge is where most of the weight of the host's edge state has gone, so the dopant's own states may lie in the gap beyond it. Where the dopant splits degenerate states, an edge or valley is the mean of those that fold onto one k-point of the cell. Changes are from the same cell with no dopant, and an edge's own shift is against the mean potential at the cores of the host's atoms beyond the dopant's neighbours. A share on an atom is that of the weight within all the atoms' spheres. Carriers count as free where over half of their orbital (or 35%, if that gives a whole number of them) lies on the host's few states nearest the edge, or nearly all on its nearest dozen, and the edge itself holds some. Two filled orbitals that share one such state evenly count as one. The plane waves reach 430 eV, with the PAW files C_GW, Mg_GW and Si_GW. The array folds host states near the valence edge onto each other, and the dopant's self-consistent potential mixes them. The scattering potential is the root-mean-square matrix element between those that first become nearly level, about 0.14 eV from the edge and 0.59 Å⁻¹ apart, times the cell's volume. Where a second band is nearly level at the same wavevector, the mean includes the element with it too, which may be zero by symmetry. In the Born approximation the rate of scattering between them goes as its square. It isn't a mobility, and says nothing of scattering between other states. It's left out where the dopant mixes them strongly with further levels. Levels are from the doped cell's valence edge, and their ranges are over the k-points that were run. The dopant's own are the states with over a quarter of their weight on it, within the energies that were looked at. For these levels, an edge that isn't well defined is taken as the undoped cell's, aligned by the potential at the cores, or, in a cell with no free carriers or partly filled band, as its lowest empty level, if that is higher.", "known_error": "Which of a dopant's carriers are bound, and its own levels, weren't checked against measurements, and one dopant in a cell can't be a mixture of charge states. Mo on 6.25% of In₂O₃'s In sites has no free electrons here in HSE06, though measured Mo-doped films have 2 to 5×10²⁰ cm⁻³. In our tests on F in ZnO and Al in Si, a cutoff of 620 eV with finer grids moved the meta-GGAs' change of gap, Fermi level and mass by at most 1%. For Al in 54 atoms of Si, a finer k-mesh moved HSE06's by 3%, 1% and under 1%. The array's shape matters. For 147 dopants in two shapes of cell, scaled to one concentration, r²SCAN's change of gap differed by a median of 0.012 eV (28% of it), and for one in ten by over 0.04 eV, or more than its own size.", "HSE06, a screened hybrid": {"k_mesh": "2×2×2, shifted off Γ", "spin": "It was started with a moment, and the array's moments are all parallel. An edge's level is the two spins' mean.", "outcome": "It gives no free carriers.", "moment_bohr_magnetons": {"cell": 2.0, "in_the_dopant's_sphere": 0.09, "in_its_neighbours'": 0.53}, "undoped_gap_eV": 3.136, "gap_change_eV": 0.186, "conduction_edge": {"shift_eV": 0.096, "weight_kept_percent": 84, "on_the_dopant_percent": 1.0, "split_in_the_minority_spin_between": [{"shift_eV": -1.692, "weight_percent": 8}, {"shift_eV": 0.034, "weight_percent": 62}, {"shift_eV": 0.241, "weight_percent": 12}, {"shift_eV": 0.659, "weight_percent": 7}], "minority_spin_over_majority_eV": 0.052}, "valence_edge": {"shift_eV": -0.09, "weight_kept_percent": 89, "on_the_dopant_percent": 0.3, "minority_spin_over_majority_eV": 0.019}, "gap_between_the_cell's_filled_and_empty_bands_at_the_k_points_run_eV": 0.93, "valence_band_at_the_level_that_one_hole_for_each_dopant_would_reach": {"slope_over_the_undoped_band's": 0.86, "at_each_pair_of_k_points": [0.82, 0.89], "with_only_the_seven_nearest_put_down_to_the_array": 0.87, "with_the_array's_own_slowing": 0.78, "weight_kept_percent": 80, "on_the_dopant_percent": 0.5, "mostly_in_its_shell": "s", "on_the_replaced_atom_when_undoped_percent": 1.2}, "scattering_potential_for_holes_eV_ang3": 98.0, "impurity_bands_in_the_gap": [{"spin": "majority", "range_at_its_few_k_points_eV": [1.26, 1.78], "on_the_dopant_percent": 6, "on_its_neighbours_percent": 38, "can_hold_electrons": 3}, {"spin": "minority", "range_at_its_few_k_points_eV": [1.53, 1.72], "on_the_dopant_percent": 1, "on_its_neighbours_percent": 31, "can_hold_electrons": 1}, {"spin": "minority", "range_at_its_few_k_points_eV": [2.71, 2.81], "on_the_dopant_percent": 7, "on_its_neighbours_percent": 41, "can_hold_electrons": 1}, {"spin": "minority", "range_at_its_few_k_points_eV": [2.97, 3.32], "on_the_dopant_percent": 8, "on_its_neighbours_percent": 41, "can_hold_electrons": 1}], "energies_looked_at_eV": [-1.1, 6.8], "notes": ["The cell's own gap is narrower than that between these edges, since other states lie between them.", "Its k-mesh is too coarse to give a wide band's mean level or filling, and may part one such band into several entries."]}, "r²SCAN, a meta-GGA": {"k_mesh": "3×3×3, through Γ", "spin": "It was started with a moment, and the array's moments are all parallel. An edge's level is the two spins' mean.", "outcome": "It gives no free carriers.", "moment_bohr_magnetons": {"cell": 2.0, "in_the_dopant's_sphere": 0.09, "in_its_neighbours'": 0.53}, "undoped_gap_eV": 2.605, "conduction_edge": {"note": "It isn't well defined, since the dopant spreads its weight over levels that lie well apart.", "split_in_the_minority_spin_between": [{"shift_eV": -1.341, "weight_percent": 9}, {"shift_eV": 0.036, "weight_percent": 62}, {"shift_eV": 0.241, "weight_percent": 12}]}, "valence_edge": {"shift_eV": -0.087, "weight_kept_percent": 89, "on_the_dopant_percent": 0.2, "minority_spin_over_majority_eV": 0.017}, "gap_between_the_cell's_filled_and_empty_bands_at_the_k_points_run_eV": 0.523, "impurity_bands_in_the_gap": [{"spin": "majority", "mean_eV": 1.43, "range_eV": [1.15, 1.68], "filled_percent": 100, "on_the_dopant_percent": 6, "on_its_neighbours_percent": 37, "can_hold_electrons": 3}, {"spin": "minority", "mean_eV": 1.51, "range_eV": [1.35, 1.58], "filled_percent": 100, "on_the_dopant_percent": 1, "on_its_neighbours_percent": 30, "can_hold_electrons": 1}, {"spin": "minority", "mean_eV": 2.28, "range_eV": [2.2, 2.33], "filled_percent": 0, "on_the_dopant_percent": 7, "on_its_neighbours_percent": 40, "can_hold_electrons": 1}, {"spin": "minority", "mean_eV": 2.62, "range_eV": [2.48, 2.81], "filled_percent": 0, "on_the_dopant_percent": 8, "on_its_neighbours_percent": 41, "can_hold_electrons": 1}], "energies_looked_at_eV": [-1.1, 6.2]}, "TASK, a meta-GGA made for band gaps": {"k_mesh": "3×3×3, through Γ", "spin": "It was started with a moment, and the array's moments are all parallel. An edge's level is the two spins' mean.", "outcome": "It gives no free carriers.", "moment_bohr_magnetons": {"cell": 2.0, "in_the_dopant's_sphere": 0.1, "in_its_neighbours'": 0.58}, "undoped_gap_eV": 2.955, "conduction_edge": {"note": "It isn't well defined, since the dopant spreads its weight over levels that lie well apart.", "split_in_the_minority_spin_between": [{"shift_eV": -1.564, "weight_percent": 9}, {"shift_eV": 0.037, "weight_percent": 58}, {"shift_eV": 0.229, "weight_percent": 7}, {"shift_eV": 0.294, "weight_percent": 8}]}, "valence_edge": {"shift_eV": -0.086, "weight_kept_percent": 89, "on_the_dopant_percent": 0.3, "split_in_the_majority_spin_between": [{"shift_eV": -0.118, "weight_percent": 43}, {"shift_eV": -0.077, "weight_percent": 45}], "minority_spin_over_majority_eV": 0.023}, "gap_between_the_cell's_filled_and_empty_bands_at_the_k_points_run_eV": 0.605, "valence_band_at_the_level_that_one_hole_for_each_dopant_would_reach": {"slope_over_the_undoped_band's": 0.83, "at_each_pair_of_k_points": [0.8, 0.85], "with_only_the_seven_nearest_put_down_to_the_array": 0.84, "with_the_array's_own_slowing": 0.75, "weight_kept_percent": 78, "on_the_dopant_percent": 0.5, "mostly_in_its_shell": "s", "on_the_replaced_atom_when_undoped_percent": 1.2}, "scattering_potential_for_holes_eV_ang3": 99.0, "impurity_bands_in_the_gap": [{"spin": "majority", "mean_eV": 1.56, "range_eV": [1.27, 1.84], "filled_percent": 100, "on_the_dopant_percent": 5, "on_its_neighbours_percent": 38, "can_hold_electrons": 3}, {"spin": "minority", "mean_eV": 1.64, "range_eV": [1.48, 1.71], "filled_percent": 100, "on_the_dopant_percent": 1, "on_its_neighbours_percent": 30, "can_hold_electrons": 1}, {"spin": "minority", "mean_eV": 2.52, "range_eV": [2.44, 2.57], "filled_percent": 0, "on_the_dopant_percent": 7, "on_its_neighbours_percent": 41, "can_hold_electrons": 1}, {"spin": "minority", "mean_eV": 2.9, "range_eV": [2.75, 3.09], "filled_percent": 0, "on_the_dopant_percent": 8, "on_its_neighbours_percent": 42, "can_hold_electrons": 1}], "energies_looked_at_eV": [-1.1, 6.5]}, "LAK, a meta-GGA made for gaps and bonding": {"k_mesh": "3×3×3, through Γ", "spin": "It was started with a moment, and the array's moments are all parallel. An edge's level is the two spins' mean.", "outcome": "It gives no free carriers.", "moment_bohr_magnetons": {"cell": 2.0, "in_the_dopant's_sphere": 0.1, "in_its_neighbours'": 0.57}, "undoped_gap_eV": 3.008, "conduction_edge": {"note": "It isn't well defined, since the dopant spreads its weight over levels that lie well apart.", "split_in_the_minority_spin_between": [{"shift_eV": -1.596, "weight_percent": 8}, {"shift_eV": 0.042, "weight_percent": 60}, {"shift_eV": 0.16, "weight_percent": 8}, {"shift_eV": 0.209, "weight_percent": 9}]}, "valence_edge": {"shift_eV": -0.086, "weight_kept_percent": 89, "on_the_dopant_percent": 0.2, "minority_spin_over_majority_eV": 0.019}, "gap_between_the_cell's_filled_and_empty_bands_at_the_k_points_run_eV": 0.661, "impurity_bands_in_the_gap": [{"spin": "majority", "mean_eV": 1.5, "range_eV": [1.23, 1.74], "filled_percent": 100, "on_the_dopant_percent": 6, "on_its_neighbours_percent": 38, "can_hold_electrons": 3}, {"spin": "minority", "mean_eV": 1.64, "range_eV": [1.5, 1.7], "filled_percent": 100, "on_the_dopant_percent": 1, "on_its_neighbours_percent": 30, "can_hold_electrons": 1}, {"spin": "minority", "mean_eV": 2.47, "range_eV": [2.4, 2.51], "filled_percent": 0, "on_the_dopant_percent": 8, "on_its_neighbours_percent": 43, "can_hold_electrons": 1}, {"spin": "minority", "mean_eV": 2.8, "range_eV": [2.65, 3.0], "filled_percent": 0, "on_the_dopant_percent": 9, "on_its_neighbours_percent": 44, "can_hold_electrons": 1}], "energies_looked_at_eV": [-1.2, 6.6]}, "agreement": "The methods agree on the number of free carriers."}, "run_times": ["PBEsol relaxation of a doped cell in VASP, 12 runs (72 atoms): 373 to 1,060 s each on 8 vCPUs (AMD EPYC, Intel Xeon).", "r²SCAN relaxation of a doped cell in VASP, 7 runs (72 to 128 atoms): 1,039 to 8,191 s each on 32 vCPUs (AMD EPYC, Intel Xeon).", "r²SCAN bands of the doped cell in VASP (128 atoms): 1,899 s on 32 vCPUs (Intel Xeon).", "r²SCAN bands of the undoped cell in VASP (128 atoms): 660 s on 32 vCPUs (AMD EPYC).", "TASK bands of the doped cell in VASP (128 atoms): 1,592 s on 32 vCPUs (AMD EPYC).", "TASK bands of the undoped cell in VASP (128 atoms): 667 s on 32 vCPUs (AMD EPYC).", "LAK bands of the doped cell in VASP (128 atoms): 1,632 s on 32 vCPUs (AMD EPYC).", "LAK bands of the undoped cell in VASP (128 atoms): 606 s on 32 vCPUs (AMD EPYC).", "HSE06 bands of the doped cell in VASP (128 atoms): 19,153 s on 32 vCPUs (AMD EPYC).", "HSE06 bands of the undoped cell in VASP (128 atoms): 6,507 s on 32 vCPUs (AMD EPYC).", "r²SCAN stress of the doped cell in VASP (128 atoms): 2,052 s on 32 vCPUs (AMD EPYC).", "r²SCAN stress of the undoped cell in VASP (128 atoms): 733 s on 32 vCPUs (AMD EPYC)."]}